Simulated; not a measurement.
{"formula": "RuHCl5", "space_group": "C2/c", "property": "effective masses", "method": {"name": "r²SCAN+rVV10 without spin–orbit coupling or phonons, as the bare bands' conductivity masses, averaged over each edge's carriers at 300 K", "program": "The DFT code and BoltzTraP2 26.3.1"}, "notes": ["A carrier's mass is the harmonic mean over directions.", "The distance to the next band is the least at one k-point, among the states within 0.1 eV of the edge.", "The moments are held in their order, which a real crystal may have lost at 300 K. Another order, even of nearly the same energy, can halve or double a heavy mass.", "Values are capped at 50 mₑ. A heavier mass is only rough, and the interpolation's noise can make it far too light.", "The remaining notes are on the crystal's structure and ground state.", "Without a U, the gap in r²SCAN+rVV10 of a compound with moments on an open d shell can be several times too narrow.", "r²SCAN+rVV10 can choose the wrong magnetic order, or give one to a crystal that really has none."], "caution": "Some of these results are doubtful; see the notes after them.", "structure": {"cell": {"a": 11.66, "b": 6.439, "c": 8.46, "beta": 112.28}, "sites": [["Ru", "4a", 0, 0, 0], ["H", "4e", 0, 0.3237, 0.25], ["Cl", "4e", 0, 0.8284, 0.25], ["Cl", "8f", 0.0849, 0.3127, 0.4419], ["Cl", "8f", 0.1934, 0.1184, 0.1413]], "relaxed_in": "r²SCAN+rVV10", "starting_structure": "a calculated one from the Alexandria database"}, "values": {"electron_mass_mₑ": 8.1, "electron_masses_by_direction_mₑ": {"along c": 3.0, "along b": 48, "normal to the bc plane": "over 50"}, "electron_density_of_states_mass_mₑ": 8.8, "effective_density_of_conduction_states_at_300_K_per_cm3": 6.6e+20, "distance_to_the_next_conduction_band_of_its_spin_eV": 0.04, "hole_mass_mₑ": 5.0, "hole_masses_by_direction_mₑ": {"along b": 3.2, "along c": 3.8, "normal to the bc plane": 50}, "hole_density_of_states_mass_mₑ": 7.1, "effective_density_of_valence_states_at_300_K_per_cm3": 4.8e+20, "distance_to_the_next_valence_band_of_its_spin_eV": 0.0}, "ground_state": {"method": "r²SCAN+rVV10", "program": "dft", "energy_above_hull_meV_per_atom": 30, "magnetic_order": "antiferromagnetic"}, "notes_on_the_results": {"notes": ["Electrons: 3.00 mₑ along c, 47.9 along b and 58 normal to the bc plane, with a harmonic mean of 8.08. Their density-of-states mass, with all bands and valleys, is 8.84 mₑ. At the edge's own wavevector, the next band of its spin lies 0.16 eV higher. Among the states within 0.1 eV of the edge, that vertical distance falls to about 0.04 eV.", "The gap of these bands, 0.76 eV, is well under HSE06's, 1.91, so their edges may be other states than the real ones, or have other shapes.", "The magnetic cell is twice as large as the crystal's primitive cell. That folds the bands, so the next band can be the same one, brought from another wavevector.", "The remaining notes are on the crystal's structure and ground state.", "The ground state leaves out spin–orbit coupling, which is strong on Ru, and can change or remove the moments, and with them the order and any gap."], "on_the_method": {"known_error": "We have no test on magnets or on bands as narrow as its electrons' and holes', whose masses depend strongly on the functional, and whose real carriers often hop as small polarons."}}, "run_times": {"this_property": ["r²SCAN+rVV10 single point with band energies, 6 runs (28 atoms, 72 k-points, spin-polarised): from 26 s (bands at 2 k-points) to 3.5 min (bands at 320 k-points) on 16 vCPUs (Intel Xeon), summing to 9.9 min.", "BoltzTraP2, band interpolation and Boltzmann transport (28 atoms, 18 bands, 479 irreducible k-points): 6 s on 4 vCPUs (AMD EPYC).", "Together these used 2.6 vCPU-hours."]}}